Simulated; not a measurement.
{"formula": "TiTa6Mo5", "space_group": "Cmmm", "property": "relaxed structure and formation energy", "method": {"name": "r²SCAN", "program": "dft", "known_error": "On alloys and other crystals with few anions or none in our tests, it missed measured formation enthalpies by 0.05 eV per atom and volumes by 1.5% on average. Its competing phases and elements may have used any of our builds. Put on one zero, their energies agreed within 0.13 meV per atom in nine of ten, but about one magnetic run in fifty ended in another state."}, "notes": ["A learned potential took the relaxation's first steps, and DFT finished it. No distortion of lower symmetry was looked for, except any that an order of spins or orbitals brings, so the crystal may be unstable against one.", "The values with spin–orbit coupling rest on a further run, with no atom moved and the spins started along c. All the others leave it out.", "The hull is built from a list of measured and predicted phases of these elements, in the same method. Most of those were relaxed by a learned potential and then loosely by DFT, which in a few left the potential's cell as it was.", "In our tests the cohesive energies of 22 transition metals missed by 0.4 eV per atom on average, and a compound carries its elements' errors in proportion.", "The states at the Fermi level are averaged over about 0.1 eV.", "A label such as Ta1 counts that element's sites, in the structure's order.", "The formation energy is relative to ω-Ti (lower in r²SCAN than its usual form), bcc Ta and bcc Mo.", "Our list of phases has no other structure of this formula, so none was compared."], "caution": "Some of these results are doubtful; see the notes after them.", "structure": {"cell": {"a": 4.557, "b": 13.696, "c": 6.445}, "sites": [["Ti", "2a", 0, 0, 0], ["Ta", "4l", 0, 0.5, 0.2555], ["Ta", "8n", 0, 0.1689, 0.2524], ["Mo", "2d", 0, 0, 0.5], ["Mo", "4i", 0, 0.3366, 0], ["Mo", "4j", 0, 0.3333, 0.5]], "relaxed_in": "r²SCAN", "before_relaxation": {"source": "a calculated one from the Alexandria database", "space_group": "Cmmm", "cell": {"a": 4.577, "b": 13.749, "c": 6.463}, "sites": [["Ti", "2a", 0, 0, 0], ["Ta", "4l", 0, 0.5, 0.2543], ["Ta", "8n", 0, 0.1687, 0.2521], ["Mo", "2d", 0, 0, 0.5], ["Mo", "4i", 0, 0.3364, 0], ["Mo", "4j", 0, 0.3333, 0.5]]}}, "values": {"formation_energy_eV_per_atom": -0.154, "energy_above_hull_meV_per_atom": 19, "cohesive_energy_eV_per_atom": 6.87, "band_gap_eV": 0.0, "states_at_fermi_level_per_eV_per_atom": 0.91, "unenhanced_sommerfeld_coefficient_mJ_per_K2_per_mol_of_atoms": 2.15, "density_g_per_cm3": 13.32, "volume_Å3_per_atom": 16.76, "magnetic_order": "ferromagnetic", "kind_of_order_is_decided_in_this_method": false, "net_moment_μB_per_formula_unit": 0.66, "formation_energy_with_spin_orbit_eV_per_atom": -0.162, "band_gap_with_spin_orbit_eV": 0.0, "states_at_fermi_level_with_spin_orbit_per_eV_per_atom": 0.89, "dimensions_of_bonding": 3, "is_polar": false, "nearest_neighbours_Å": {"Ta–Mo": 2.76, "Ti–Ta": 2.81}, "neighbours": {"Ti": "8 Ta (4 at 2.81 and 4 at 2.83 Å) and 6 Mo (4 at 3.19 and 2 at 3.22 Å)", "Ta1": "6 Mo (4 at 2.77 and 2 at 2.78 Å), 2 Ti at 2.81 Å and 6 Ta (1 at 3.15, 4 at 3.25 and 1 at 3.29 Å)", "Ta2": "7 Mo at 2.76 to 2.81 Å, 1 Ti at 2.83 Å and 6 Ta (2 at 3.18, 1 at 3.19 and 3 at 3.25 Å)", "Mo1": "8 Ta (4 at 2.77 and 4 at 2.81 Å), 2 Ti at 3.22 Å and 4 Mo at 3.23 Å", "Mo2": "8 Ta (2 at 2.78, 4 at 2.80 and 2 at 2.81 Å), 2 Ti at 3.19 Å and 4 Mo (2 at 3.22 and 2 at 3.29 Å)", "Mo3": "8 Ta (2 at 2.76, 2 at 2.77 and 4 at 2.78 Å) and 6 Mo (4 at 3.22 and 2 at 3.23 Å)"}, "lowest_mixture_of_other_formulas": [{"formula": "TaMo", "space_group": "Pm-3m", "share_of_atoms": 0.5, "formation_energy_eV_per_atom": -0.199, "structure_is_from": "OQMD"}, {"formula": "Ta3Mo2", "space_group": "R-3m", "share_of_atoms": 0.417, "formation_energy_eV_per_atom": -0.177, "structure_is_from": "Alexandria"}, {"formula": "Ti", "share_of_atoms": 0.083}], "energy_above_that_mixture_meV_per_atom": 19}, "notes_on_the_results": {"notes": ["The relaxed crystal is itself among the listed phases, one from Alexandria.", "The magnetic order is undecided, since the lowest states are too close to rank with confidence. DFT often gives a metal weak moments that the real one lacks, so this one's may not be real."]}, "run_times": {"relaxation_and_ground_state": ["The learned potential PET-MAD, first guess at the structure, which DFT may not use (12 atoms): 12 s on 4 vCPUs (AMD EPYC).", "r²SCAN single point, 13 runs (12 atoms): from 11 s (160 k-points, light settings) to 33 s (160 k-points, spin-polarised, light settings) on 4 vCPUs (AMD EPYC), summing to 5.5 min.", "r²SCAN single point, 7 runs (spin-polarised): from 17 s (12 atoms, 160 k-points, light settings) to 64 s (24 atoms, 216 k-points) on 16 vCPUs (AMD EPYC), summing to 4.8 min.", "r²SCAN relaxation, 5 runs (5 steps): from 18 s (12 atoms, 432 k-points) to 43 s (12 atoms, 432 k-points, spin-polarised) on 16 vCPUs (AMD EPYC), summing to 2.7 min.", "r²SCAN single point with band energies (12 atoms, 432 k-points, bands at 214 k-points, spin-polarised): 39 s on 16 vCPUs (AMD EPYC).", "r²SCAN single point with density of states (12 atoms, 135 k-points, 1,080-point k-mesh for the density of states, spin-polarised): 18 s on 16 vCPUs (AMD EPYC).", "r²SCAN+SOC single point with density of states (12 atoms, 135 k-points, 1,080-point k-mesh for the density of states): 69 s on 16 vCPUs (Intel Xeon).", "Together these used 2.9 vCPU-hours."]}}